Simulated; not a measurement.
{"formula": "NaHoGeO4", "space_group": "Pnma", "property": "lattice thermal conductivity", "of": {"temperature_K": 600}, "method": {"name": "the phonons' Boltzmann equation with three-phonon, four-phonon and isotope scattering, and wave-like tunnelling between branches, on forces from r²SCAN", "program": "Our DFT code, phono3py 4.13 and FourPhonon 1.3, with our own scripts for the force constants", "known_error": "In our test of r²SCAN near 300 K on 7 crystals with such strongly damped phonons, it was typically a factor of 1.4 from the measured value, and mostly too low."}, "notes": ["The conductivity is a mean over directions, for the perfect lattice as it is at 0 K, whether or not that survives to this temperature.", "The force constants were fitted to the forces in 50 randomly displaced supercells, with Born charges found by perturbation theory in our DFT code with r²SCAN.", "The strongest bonds set the cubic forces' share, which says little of a loosely held atom.", "The carriers' medians are weighted by the heat that each mode carries, and that of the free path needn't be the product of the other two. These medians follow whichever modes still carry the heat, so more scattering can raise them.", "Branches are counted from the lowest at each wavevector.", "The phonons' mesh has 189 wavevectors, and a listed mode's share of the heat is that of all its equivalent wavevectors together. The modes nearest Γ also stand for the longer waves that the mesh misses, so their shares, and those of the lowest frequencies, depend on the mesh.", "Tunnelling between branches is in the conductivity, and is left out of the shares of the heat and of the medians.", "The 4f levels of Ho, which scatter phonons and hold heat in a real crystal, are left out.", "Wavevectors q are in the reciprocal axes of the conventional cell.", "Our tests of these vibrations against measurement had no crystal with a partly filled 4f shell in the core.", "The remaining notes are on the crystal's structure and ground state.", "Ho is calculated as trivalent, with its 4f electrons held in the core, so their moment and levels are left out. Its PAW file is pslibrary's, regenerated with an added f projector that was set by agreement with VASP.", "The gap in r²SCAN is usually too narrow, but the 4f levels that are left out, above all Pr's and Tb's, can really lie inside a wide gap, and make the real one narrower still."], "caution": "Some of these results are doubtful; see the notes after them.", "values": {"conductivity_W_per_m_K": 2.4, "conductivity_by_axis_W_per_m_K": {"a": 2.0, "b": 3.0, "c": 2.2}, "isotopically_pure_conductivity_W_per_m_K": 2.4, "conductivity_in_100_nm_grains_W_per_m_K": 2.0, "conductivity_by_axis_within_one_100_nm_grain_W_per_m_K": {"a": 1.7, "b": 2.4, "c": 1.8}, "frequency_below_which_heat_is_carried_in_100_nm_grains_cm-1": {"50%": 64, "90%": 217}, "percent_of_heat_by_the_lowest_three_branches_in_100_nm_grains": 58, "lattice_thermal_diffusivity_mm2_per_s": 0.86, "isochoric_heat_capacity_MJ_per_m3_K": 2.81, "heat_carriers": {"median_free_path_nm": 16, "median_speed_km_per_s": 2.6, "median_lifetime_ps": 5.5, "percent_of_heat_capacity_that_carries_half_the_heat": 0.73}, "frequency_below_which_heat_is_carried_cm-1": {"50%": 53, "90%": 155}, "percent_of_heat_by_frequency_cm-1": {"0 to 50": 45, "50 to 100": 37, "100 to 150": 8, "150 to 200": 2, "200 to 250": 1, "250 to 300": 1, "300 to 350": 1, "350 to 400": 1, "400 to 450": 1, "over 450": 4}, "percent_of_heat_by_branch": {"1": 28, "2": 27, "3": 11, "4": 6, "5": 6, "6": 2, "7 to 84": 20}, "modes_that_carry_the_most_heat": [{"branch": 1, "at": "q = (0, 1/7, 1/9)", "equivalent_wavevectors": 4, "frequency_cm-1": 30, "speed_km_per_s": 2.9, "lifetime_ps": 42, "percent_of_heat": 5.6}, {"branch": 1, "at": "q = (1/3, 1/7, 0)", "equivalent_wavevectors": 4, "frequency_cm-1": 36, "speed_km_per_s": 2.8, "lifetime_ps": 21, "percent_of_heat": 3.4}, {"branch": 2, "at": "q = (1/3, 0, 1/9)", "equivalent_wavevectors": 4, "frequency_cm-1": 35, "speed_km_per_s": 2.8, "lifetime_ps": 21, "percent_of_heat": 3.4}, {"branch": 3, "at": "q = (0, 1/7, 0)", "equivalent_wavevectors": 2, "frequency_cm-1": 39, "speed_km_per_s": 5.1, "lifetime_ps": 14, "percent_of_heat": 3.3}, {"branch": 2, "at": "q = (0, 1/7, 0)", "equivalent_wavevectors": 2, "frequency_cm-1": 23, "speed_km_per_s": 3.0, "lifetime_ps": 35, "percent_of_heat": 3.0}, {"branch": 1, "at": "q = (1/3, 1/7, 1/9)", "equivalent_wavevectors": 8, "frequency_cm-1": 40, "speed_km_per_s": 2.7, "lifetime_ps": 11, "percent_of_heat": 2.9}, {"branch": 2, "at": "q = (1/3, 1/7, 1/9)", "equivalent_wavevectors": 8, "frequency_cm-1": 42, "speed_km_per_s": 2.8, "lifetime_ps": 11, "percent_of_heat": 2.8}, {"branch": 3, "at": "q = (0, 0, 1/9)", "equivalent_wavevectors": 2, "frequency_cm-1": 38, "speed_km_per_s": 5.2, "lifetime_ps": 12, "percent_of_heat": 2.7}], "heat_capacity_weighted_anharmonic_linewidth_percent_of_frequency": 4.7, "cubic_forces_at_classical_thermal_displacements_percent_of_harmonic": 22, "four_phonon_percent_of_heat_carrying_phonons_scattering": 10, "tunnelling_percent_of_conductivity": 17}, "structure": {"cell": {"a": 11.363, "b": 6.406, "c": 5.252}, "sites": [["Na", "4a", 0, 0, 0], ["Ho", "4c", 0.2229, 0.25, 0.4959], ["Ge", "4c", 0.403, 0.25, 0.0552], ["O", "4c", 0.046, 0.25, 0.3247], ["O", "4c", 0.3897, 0.25, 0.7276], ["O", "8d", 0.1738, 0.5416, 0.7089]], "relaxed_in": "r²SCAN", "starting_structure": "a measured one from the Crystallography Open Database"}, "ground_state": {"method": "r²SCAN", "program": "our DFT code", "energy_above_hull_meV_per_atom": 0, "magnetic_order_without_4f_moments": "none"}, "notes_on_the_results": {"notes": ["The conductivity would be 10% higher without four-phonon scattering, and unchanged in the relaxation-time approximation.", "Our own correction for the longest sound waves, which phono3py's mesh samples poorly, gives 13% of the conductivity.", "The grains' walls are taken to scatter every phonon. The conductivity in grains includes 0.42 W/(m K) of tunnelling, which was calculated again with the walls' scattering added to the modes' widths. The values by axis within one grain include tunnelling.", "Tunnelling isn't calculated again for the mean values without four-phonon scattering and with one isotope of each element, but is held at 0.42 W/(m K).", "By the fitted force constants, the lowest optical mode at Γ is 62 cm⁻¹, moving the atoms mostly along b, with 75% of its kinetic energy on Ho and 15% on Ge; and the lowest mode of the waves that double the cell, at q = (1/2, 0, 0), is 41 cm⁻¹, moving the atoms mostly along b, with 58% of its kinetic energy on Ho, 20% on Ge and 16% on O. A mode can be low because its atoms are heavy, so these shares needn't show which atom is held most loosely.", "At 600 K its phonons are strongly damped. Heat then also shifts their frequencies, which is left out, and can change the value by a third or more.", "A separate calculation of its harmonic spectrum, by frozen waves, found no imaginary mode at its own wavevectors."]}, "run_times": {"this_property": ["Drawing of randomly displaced supercells: 3 s on 4 vCPUs (AMD EPYC).", "Our DFT code, r²SCAN single point, 50 runs: from 10 s (84 atoms, 4 k-points) to 40 s (140 atoms, 6 k-points) on 16 vCPUs, summing to 15 min.", "Our DFT code, r²SCAN single point, 4 runs (84 atoms, 2 k-points): 23 s each on 4 vCPUs (AMD EPYC), summing to 92 s.", "Our DFT code, r²SCAN DFPT permittivity and Born charges with their ground state (28 atoms, 24 k-points, 96-point k-mesh for the field's response in a reduced basis): 3.6 min on 16 vCPUs (AMD EPYC).", "phono3py and FourPhonon, phonon Boltzmann transport with three-phonon scattering and randomly sampled four-phonon processes, after a fit of force constants to given forces (28 atoms, 189 three-phonon q-points): 6.1 min on 16 vCPUs (Intel Xeon).", "Together these used 6.7 vCPU-hours."]}}